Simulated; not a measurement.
{"formula": "SrAgCoF6", "space_group": "P4_2nm", "property": "relaxed structure and formation energy", "method": {"name": "r²SCAN+U (U = 2.3 eV on Co)", "program": "dft", "known_error": "On oxides and halides with a U in our tests, it missed measured formation enthalpies by 0.03 eV per atom and volumes by 1% on average. Its competing phases and elements may have used any of our builds. Put on one zero, their energies agreed within 0.13 meV per atom in nine of ten, but about one magnetic run in fifty ended in another state."}, "notes": ["A learned potential took the relaxation's first steps, and DFT finished it. No distortion of lower symmetry was looked for, except any that an order of spins or orbitals brings, so the crystal may be unstable against one.", "The hull is built from a list of measured and predicted phases of these elements, in the same method. Most of those were relaxed by a learned potential and then loosely by DFT, which in a few left the potential's cell as it was.", "The energies of the metals with a U, and of O₂, F₂ and Cl₂, each have a shift that is fitted to measured formation enthalpies.", "In our tests on fluorides of Cr and Co, the method favoured the metal's higher valence by about 0.2 eV per metal atom, which bears on the energy above the hull.", "A label such as F1 counts that element's sites, in the structure's order.", "The formation energy is relative to fcc Ag, fcc Sr (ferromagnetic in r²SCAN, unlike the real metal; the moments lower that metal by about 8 meV per Sr atom), Co's fitted energy and F₂'s fitted energy.", "Our list of phases has no other structure of this formula, so none was compared.", "Its gap is called direct or indirect in the zone of the magnetic cell, which is twice as large as the crystal's primitive cell and folds its bands.", "In our tests on five chlorides and bromides, the gap in r²SCAN with a U was up to 1.5 eV too narrow. We have tested no fluoride, whose gap may be several eV too narrow.", "r²SCAN+U can choose the wrong magnetic order, or give one to a crystal that really has none."], "caution": "Some of these results are doubtful; see the notes after them.", "values": {"formation_energy_eV_per_atom": -2.604, "energy_above_hull_meV_per_atom": 59, "band_gap_eV": 0.92, "gap_is_direct": false, "least_direct_gap_eV": 0.94, "density_g_per_cm3": 4.38, "volume_Å3_per_atom": 15.53, "magnetic_order": "antiferromagnetic", "kind_of_order_is_decided_in_this_method": true, "net_moment_μB_per_formula_unit": 0.0, "dimensions_of_bonding": 3, "is_polar": true, "nearest_neighbours_Å": {"Co–F": 1.87, "Ag–F": 2.35, "Sr–F": 2.36}, "neighbours": {"Ag": "6 F (2 at 2.35, 2 at 2.45 and 2 at 2.49 Å) [AgF₆ octahedron, angles 64 to 102°]", "Sr": "6 F (2 at 2.36, 2 at 2.44 and 2 at 2.46 Å) [SrF₆ octahedron, angles 65 to 101°]", "Co": "6 F (2 at 1.87, 2 at 1.95 and 2 at 1.96 Å) [CoF₆ octahedron, angles 84 to 96°]", "F1": "1 Co at 1.95 Å, 1 Sr at 2.36 Å and 1 Ag at 2.45 Å", "F2": "1 Co at 1.96 Å, 1 Ag at 2.35 Å and 1 Sr at 2.44 Å", "F3": "1 Co at 1.87 Å, 1 Sr at 2.46 Å and 1 Ag at 2.49 Å"}, "shortest_distances_of_other_pairs_Å": {"Ag–Sr": 3.44, "Sr–Co": 3.5, "Ag–Co": 3.52}, "lowest_mixture_of_other_formulas": [{"formula": "SrAgF4", "space_group": "I4/mcm", "share_of_atoms": 0.667, "formation_energy_eV_per_atom": -2.813, "structure_is_by_analogy": true}, {"formula": "CoF2", "space_group": "P4_2/mnm", "share_of_atoms": 0.333, "formation_energy_eV_per_atom": -2.363, "structure_is_from": "the Materials Project"}], "energy_above_that_mixture_meV_per_atom": 59}, "structure": {"cell": {"a": 5.167, "c": 10.469}, "sites": [["Ag", "2a", 0, 0, 0], ["Sr", "2a", 0, 0, 0.329], ["Co", "2a", 0, 0, 0.6636], ["F", "4c", 0.1792, 0.1792, 0.8017], ["F", "4c", 0.1804, 0.1804, 0.5251], ["F", "4c", 0.2435, 0.2435, 0.1664]], "relaxed_in": "r²SCAN+U (U = 2.3 eV on Co)", "before_relaxation": {"source": "a calculated one from the Alexandria database", "space_group": "P4_2nm", "cell": {"a": 5.192, "c": 10.353}, "sites": [["Ag", "2a", 0, 0, 0], ["Sr", "2a", 0, 0, 0.3247], ["Co", "2a", 0, 0, 0.662], ["F", "4c", 0.1743, 0.1743, 0.7951], ["F", "4c", 0.1751, 0.1751, 0.5286], ["F", "4c", 0.244, 0.244, 0.1635]]}}, "notes_on_the_results": {"notes": ["Through its 6 F, Ag shares edges with 1 Sr and 1 Co, and corners with 4 Sr and 4 Co. Through its 6 F, Sr shares edges with 1 Ag and 1 Co, and corners with 4 Ag and 4 Co. Through its 6 F, Co shares edges with 1 Ag and 1 Sr, and corners with 4 Ag and 4 Sr.", "Occupations of the d shells' natural orbitals, out of 1 for each spin, with U = 2.3 eV on Co: Co, majority 1.00 × 3, 0.99 × 2 and minority 1.00, 0.31, 0.19, 0.13, 0.10.", "The electrons with a U may settle in several states, and this is the lowest that a search found in this cell."]}, "run_times": {"relaxation_and_ground_state": ["The learned potential PET-OMat, first guess at the structure, which DFT may not use (18 atoms): 7 s on 4 vCPUs (AMD EPYC).", "r²SCAN+U single point, 11 runs: from 21 s (18 atoms, 75 k-points, light settings) to 1.7 min (18 atoms, 144 k-points, spin-polarised) on 4 vCPUs (Intel Xeon), summing to 9.3 min.", "r²SCAN+U single point, 7 runs (spin-polarised): from 30 s to 49 s (both of those: 36 atoms, 32 k-points, light settings) on 16 vCPUs (Intel Xeon), summing to 4.1 min.", "r²SCAN+U search for the lowest filling of the orbitals, 3 runs (spin-polarised, light settings): from 41 s (36 atoms, 9 k-points) to 6.1 min (18 atoms, 8 k-points) on 4 vCPUs (Intel Xeon), summing to 10 min.", "r²SCAN+U relaxation, 4 runs (18 atoms): from 13 s (64 k-points, 6 steps) to 66 s (64 k-points, spin-polarised, 12 steps) on 16 vCPUs (Intel Xeon), summing to 2.2 min.", "r²SCAN+U single point with band energies, 3 runs (36 atoms, 75 k-points, spin-polarised): from 77 s (bands at 17 k-points) to 3.0 min (bands at 52 k-points) on 16 vCPUs (Intel Xeon), summing to 6.3 min.", "Together these used 4.7 vCPU-hours."]}}